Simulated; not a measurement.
{"formula": "Zn3Ga7", "space_group": "C2/m", "property": "relaxed structure and formation energy", "method": {"name": "r²SCAN", "program": "dft", "known_error": "On alloys and other crystals with few anions or none in our tests, it missed measured formation enthalpies by 0.05 eV per atom and volumes by 1.5% on average. Its competing phases and elements may have used any of our builds. Put on one zero, their energies agreed within 0.13 meV per atom in nine of ten, but about one magnetic run in fifty ended in another state."}, "notes": ["The hull is built from a list of measured and predicted phases of these elements, in the same method. Most of those were relaxed by a learned potential and then loosely by DFT, which in a few left the potential's cell as it was.", "The states at the Fermi level are averaged over about 0.1 eV.", "A label such as Zn1 counts that element's sites, in the structure's order.", "The formation energy is relative to hcp Zn and α-Ga."], "structure": {"cell": {"a": 8.087, "b": 5.09, "c": 8.608, "beta": 103.14}, "sites": [["Zn", "2a", 0, 0, 0], ["Zn", "4i", 0.1777, 0, 0.7941], ["Ga", "2c", 0, 0, 0.5], ["Ga", "4i", 0.1946, 0, 0.2946], ["Ga", "4i", 0.3877, 0, 0.6008], ["Ga", "4i", 0.3846, 0, 0.0874]], "relaxed_in": "r²SCAN", "before_relaxation": {"source": "a calculated one from the Alexandria database", "space_group": "C2/m", "cell": {"a": 8.703, "b": 4.702, "c": 9.717, "beta": 113.33}, "sites": [["Zn", "2a", 0, 0, 0], ["Zn", "4i", 0.1543, 0, 0.7937], ["Ga", "2c", 0, 0, 0.5], ["Ga", "4i", 0.2278, 0, 0.2944], ["Ga", "4i", 0.385, 0, 0.6083], ["Ga", "4i", 0.3931, 0, 0.0802]]}}, "values": {"formation_energy_eV_per_atom": 0.125, "energy_above_hull_meV_per_atom": 125, "cohesive_energy_eV_per_atom": 2.3, "band_gap_eV": 0.0, "states_at_fermi_level_per_eV_per_atom": 0.34, "unenhanced_sommerfeld_coefficient_mJ_per_K2_per_mol_of_atoms": 0.81, "density_g_per_cm3": 6.59, "volume_Å3_per_atom": 17.25, "magnetic_order": "none", "dimensions_of_bonding": 3, "is_polar": false, "nearest_neighbours_Å": {"Zn–Zn": 2.52, "Ga–Ga": 2.6, "Zn–Ga": 2.61}, "neighbours": {"Zn1": "2 Zn at 2.52 Å and 8 Ga (2 at 2.66, 4 at 2.87 and 2 at 3.03 Å)", "Zn2": "1 Zn at 2.52 Å and 8 Ga at 2.61 to 2.93 Å", "Ga1": "2 Zn at 2.61 Å and 8 Ga (2 at 2.62, 4 at 2.90 and 2 at 3.06 Å)", "Ga2": "6 Ga (5 at 2.60 to 2.83 and 1 at 3.29 Å) and 4 Zn (1 at 2.66, 2 at 2.91 and 1 at 2.93 Å)", "Ga3": "1 Zn at 2.63 Å and 9 Ga at 2.74 to 3.29 Å", "Ga4": "3 Ga (1 at 2.60, 1 at 2.65 and 1 at 2.89 Å) and 6 Zn at 2.69 to 3.03 Å"}, "lowest_mixture_of_other_formulas": [{"formula": "Ga", "share_of_atoms": 0.7}, {"formula": "Zn", "share_of_atoms": 0.3}], "energy_above_that_mixture_meV_per_atom": 125}, "notes_on_the_results": {"notes": ["DFT reaches this structure both by itself and after a learned potential has taken the relaxation's first steps. No distortion of lower symmetry was looked for, except any that an order of spins or orbitals brings, so the crystal may be unstable against one.", "Another structure of this formula, one from Alexandria in space group C2/m too, lies 3 meV per atom above the crystal, which counts as a tie, and its volume is about 4% smaller.", "No lower state came from starting with parallel spins."]}, "run_times": {"relaxation_and_ground_state": ["The learned potential PET-MAD, first guess at the structure, which DFT may not use (10 atoms): 12 s on 4 vCPUs (Intel Xeon).", "r²SCAN single point, 3 runs (10 atoms): from 11 s (196 k-points, light settings) to 25 s (64 k-points, spin-polarised) on 4 vCPUs (Intel Xeon), summing to 50 s.", "r²SCAN single point, 3 runs (10 atoms): from 4 s to 10 s (both of those: 196 k-points, spin-polarised, light settings) on 16 vCPUs, summing to 18 s.", "r²SCAN relaxation, 5 runs (10 atoms): from 7 s (100 k-points, 12 steps) to 73 s (500 k-points, 10 steps) on 16 vCPUs, summing to 2.3 min.", "r²SCAN single point with band energies (10 atoms, 256 k-points, bands at 341 k-points): 13 s on 16 vCPUs (Intel Xeon).", "Together these used 49 vCPU-minutes."]}}